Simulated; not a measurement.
{"formula": "Cs4UCl7", "space_group": "C2/m", "property": "effective masses", "method": {"name": "r²SCAN+U without spin–orbit coupling or phonons, as the bare bands' conductivity masses, averaged over each edge's carriers at 300 K", "program": "The DFT code and BoltzTraP2 26.3.1"}, "notes": ["A carrier's mass is the harmonic mean over directions.", "The distance to the next band is the least at one k-point, among the states within 0.1 eV of the edge.", "A density-of-states mass is that of one band with both spins which would hold as many carriers.", "The moments are held in their order, which a real crystal may have lost at 300 K. Another order, even of nearly the same energy, can halve or double a heavy mass.", "Values are capped at 50 mₑ. A heavier mass is only rough, and the interpolation's noise can make it far too light.", "These masses can depend strongly on the U, and with the same U two codes differed by a quarter in one of our tests. Real carriers in such a crystal may hop as small polarons, which are left out.", "In reality an actinide's 5f bands are much changed by spin–orbit coupling and by correlation, which are left out, so the figures for any edge that is made of them are only a rough guide.", "Coordinates of k are in the reciprocal axes of the conventional cell.", "The remaining notes are on the crystal's structure and ground state.", "The ground state's moments on uranium are the spins alone, without the orbital moments that spin–orbit coupling brings. The real moments on uranium, and their order, may be quite different, or they may vanish.", "In our tests on UO₂, CeO₂ and CeF₃, the gap in r²SCAN+U was about 1 to 3 eV too narrow (against the measured gaps in Chen and Kaltsoyannis, J. Phys. Chem. C 126, 11426, 2022; Lukens et al., Chemical Science, 2023; and Itoh et al., Journal of Luminescence, 2009).", "With spin–orbit coupling a gap in r²SCAN+U is usually too narrow, so it needn't be nearer the real one than the gap without.", "r²SCAN+U can choose the wrong magnetic order, or give one to a crystal that really has none."], "caution": "Some of these results are doubtful; see the notes after them.", "structure": {"cell": {"a": 17.446, "b": 5.659, "c": 11.872, "beta": 124.69}, "sites": [["Cs", "4i", 0.2659, 0, 0.6518], ["Cs", "4i", 0.4232, 0, 0.2373], ["U", "2a", 0, 0, 0], ["Cl", "2b", 0, 0.5, 0], ["Cl", "4i", 0.0773, 0, 0.2744], ["Cl", "4i", 0.17, 0, 0.0373], ["Cl", "4i", 0.3625, 0, 0.4607]], "relaxed_in": "r²SCAN+U (U = 1 eV on uranium)", "starting_structure": "a calculated one from the Alexandria database"}, "values": {"electron_mass_mₑ": 2.1, "electron_masses_by_direction_mₑ": {"along b": 0.75, "at 8° from the normal to the bc plane": 14, "at 8° from c": 20}, "electron_density_of_states_mass_mₑ": 2.7, "effective_density_of_conduction_states_at_300_K_per_cm3": 1.1e+20, "conduction_bottom_at": "Γ", "distance_to_the_next_conduction_band_of_its_spin_eV": 0.02, "distance_to_the_conduction_bottom_of_the_other_spin_eV": 0.56, "hole_mass_mₑ": 27, "hole_masses_by_direction_mₑ": {"along b": 9.4, "along a": "over 50", "normal to the ab plane": "over 50"}, "hole_density_of_states_mass_mₑ": 18, "effective_density_of_valence_states_at_300_K_per_cm3": 1.9e+21, "valence_top_at": "zone-boundary point k = (1, 0, 0)", "distance_to_the_next_valence_band_of_its_spin_eV": 0.0, "distance_to_the_valence_top_of_the_other_spin_eV": 2.36}, "ground_state": {"method": "r²SCAN+U", "program": "dft", "energy_above_hull_meV_per_atom": 52, "magnetic_order": "ferromagnetic", "kind_of_order_is_decided_in_this_method": false}, "notes_on_the_results": {"notes": ["The valence band comes within 0.02 eV of its top at Γ too.", "Holes, whose edge lies at the zone-boundary point k = (1, 0, 0): 9.40 mₑ along b, 280 along a and over 3400 normal to the ab plane, with a harmonic mean of 27.2. Their band comes within 0.02 eV of that edge at Γ, where the gap counts as direct. Their density-of-states mass, that of one band with both spins which would hold as many carriers as all their valleys do, is 18.1 mₑ. At the edge's own wavevector, the next band of its spin lies 0.02 eV lower. Among the states within 0.1 eV of the edge, that vertical distance falls to zero. The other spin's edge lies about 2.36 eV lower.", "The remaining notes are on the crystal's structure and ground state.", "The magnetic order is undecided, since the lowest states are too close to rank with confidence."], "on_the_method": {"known_error": "We have no test on magnets or on bands as narrow as its holes', whose masses depend strongly on the functional and the U, and whose real carriers often hop as small polarons."}}, "run_times": {"this_property": ["r²SCAN+U single point with band energies, 6 runs (12 atoms, 120 k-points, spin-polarised): from 49 s (bands at 1 k-point) to 2.6 min (bands at 320 k-points) on 16 vCPUs (Intel Xeon), summing to 9.3 min.", "BoltzTraP2, band interpolation and Boltzmann transport (12 atoms, 6 bands, 384 irreducible k-points): 5 s on 4 vCPUs (AMD EPYC).", "Together these used 2.5 vCPU-hours."]}}